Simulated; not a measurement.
{"formula": "CuCl", "space_group": "F-43m", "property": "the optical frequencies, with the atoms that move in each", "method": {"name": "lattice dynamics at Γ, starting from the crystal as relaxed in revTPSS", "program": "VASP 6.6.1", "run_in": "revTPSS", "as_run": ["VASP calculated the vibrations at Γ from displacements in revTPSS, for the relaxed crystal."], "in_general": "The harmonic frequencies at the zone centre of the primitive cell are calculated in the ground state's own method and magnetic order, for a metal or an insulator. They leave out the longitudinal shift, anharmonicity and the rest of the zone, so they can't show that a crystal is stable. Against 15 or more crystals' measurements, r²SCAN's and HSE06's highest frequency was typically 2 or 3% off, more if soft. Our DFT code gives the force constants, or VASP the forces on displaced atoms, from which our own scripts take them. The scripts impose the crystal's symmetry and the acoustic sum rule, and find the modes."}, "notes": ["VASP calculated the vibrations at Γ from displacements in revTPSS, for the relaxed crystal."], "values": {"lowest_optical_vibration_at_Γ_in_cm⁻¹": 145, "highest_vibration_at_Γ_without_the_longitudinal_shift_in_cm⁻¹": 145}, "structure": {"cell": {"a": 5.37}, "sites": [["Cu", "4a", 0, 0, 0], ["Cl", "4c", 0.25, 0.25, 0.25]], "relaxed_in": "revTPSS", "starting_structure": "a measured one from the Crystallography Open Database"}, "notes_on_the_results": {"notes": ["Optical vibrations at Γ in cm⁻¹: 145 (×3). Its kinetic energy is 64% Cl and 36% Cu. In a polar crystal these are the transverse frequencies.", "Each element's frequency in cm⁻¹, if one of its atoms moved in every primitive cell, all in step, with the other atoms held, as a root mean square over sites and directions: Cu 87 and Cl 116. That leaves out the forces between an atom and its own copies, the nearest 3.8 Å away, so an atom that moved alone could be far faster. The root mean square of all the frequencies at Γ, with the three acoustic ones as zero, is 103 cm⁻¹."]}, "run_times": {"this_calculation": ["VASP, revTPSS forces in one displaced cell for Γ phonons, 2 runs (2 atoms, 1,024 k-points): 34 to 35 s each on 16 vCPUs (AMD EPYC)."]}}